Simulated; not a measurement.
{"formula": "TbPO4", "space_group": "I4_1/amd", "property": "the optical frequencies, with the atoms that move in each", "method": {"name": "lattice dynamics at Γ, starting from the crystal as relaxed in RPBE", "program": "our DFT code", "run_in": "RPBE", "as_run": ["Our DFT code calculated the vibrations at Γ by perturbation theory in RPBE, for the relaxed crystal."], "in_general": "The harmonic frequencies at the zone centre of the primitive cell are calculated in the ground state's own method and magnetic order, for a metal or an insulator. They leave out the longitudinal shift, anharmonicity and the rest of the zone, so they can't show that a crystal is stable. Against 15 or more crystals' measurements, r²SCAN's and HSE06's highest frequency was typically 2 or 3% off, more if soft. Our DFT code gives the force constants, or VASP the forces on displaced atoms, from which our own scripts take them. The scripts impose the crystal's symmetry and the acoustic sum rule, and find the modes.", "caveats": ["Our PAW files hold the 4f electrons of Tb in the core, as those of a trivalent ion, so its 4f moments and levels are left out unless a method treats that shell by name."]}, "notes": ["Our DFT code calculated the vibrations at Γ by perturbation theory in RPBE, for the relaxed crystal."], "values": {"lowest_optical_vibration_at_Γ_in_cm⁻¹": 123, "highest_vibration_at_Γ_without_the_longitudinal_shift_in_cm⁻¹": 988}, "structure": {"origin_choice": 2, "cell": {"a": 7.097, "c": 6.113}, "sites": [["Tb", "4a", 0, 0.75, 0.125], ["P", "4b", 0, 0.25, 0.375], ["O", "16h", 0, 0.0778, 0.2152]], "relaxed_in": "RPBE", "starting_structure": "a measured one from the Crystallography Open Database"}, "notes_on_the_results": {"notes": ["Optical vibrations at Γ in cm⁻¹, each with the element that has the largest share of its kinetic energy: 123 (×2, 85% Tb), 126 (100% O), 130 (94% Tb), 168 (×2, 46% O), 175 (×2, 75% O), 217 (100% O), 246 (54% O), 258 (×2, 78% O), 279 (67% O), 307 (×2, 97% O), 311 (100% O), 390 (100% O), 461 (100% O), 490 (×2, 75% O), 524 (100% O), 541 (×2, 81% O), 591 (67% O), 612 (71% O), 914 (100% O), 922 (×2, 57% O), 926 (100% O), 950 (×2, 57% O), 987 (59% O), 988 (53% O). In a polar crystal these are the transverse frequencies.", "Each element's frequency in cm⁻¹, if one of its atoms moved in every primitive cell, all in step, with the other atoms held, as a root mean square over sites and directions: Tb 138, P 694 and O 554. The root mean square of all the frequencies at Γ, with the three acoustic ones as zero, is 537 cm⁻¹."]}, "run_times": {"this_calculation": ["Our DFT code, RPBE DFPT Γ-point phonons with their ground state (12 atoms, 4×4×4 k-mesh): 73 s on 4 vCPUs (AMD EPYC)."]}}